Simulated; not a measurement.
{"formula": "Sr3YIrO6", "space_group": "R-3c", "property": "relaxed structure and formation energy", "method": {"name": "r²SCAN", "program": "dft", "known_error": "On oxides and halides in our tests, it missed measured formation enthalpies by 0.07 eV per atom and volumes by 1% on average. Its competing phases and elements may have used any of our builds. Put on one zero, their energies agreed within 0.13 meV per atom in nine of ten, but about one magnetic run in fifty ended in another state."}, "notes": ["A learned potential took the relaxation's first steps, and DFT finished it. No distortion of lower symmetry was looked for, except any that an order of spins or orbitals brings, so the crystal may be unstable against one.", "The values with spin–orbit coupling rest on a further run, with no atom moved. All the others leave it out.", "The hull is built from a list of measured and predicted phases of these elements, in the same method. Most of those were relaxed by a learned potential and then loosely by DFT, which in a few left the potential's cell as it was.", "In our tests the cohesive energies of 22 transition metals missed by 0.4 eV per atom on average, and a compound carries its elements' errors in proportion.", "The formation energy is relative to fcc Sr (ferromagnetic in r²SCAN, unlike the real metal; the moments lower that metal by about 8 meV per Sr atom), hcp Y (ferromagnetic in r²SCAN, unlike the real metal; the moments lower that metal by about 40 meV per Y atom), fcc Ir and O₂ molecules.", "Our list of phases has no other structure of this formula, so none was compared.", "In our tests on compounds of Rh, Ir, Pd, Pt or Au with oxygen or a halogen, the gap in r²SCAN was typically 30 to 50% narrower than HSE06's, which may itself be too wide.", "With spin–orbit coupling a gap in r²SCAN is usually too narrow, so it needn't be nearer the real one than the gap without."], "structure": {"cell": {"a": 9.774, "c": 11.408}, "sites": [["Sr", "18e", 0.369, 0, 0.25], ["Y", "6a", 0, 0, 0.25], ["Ir", "6b", 0, 0, 0], ["O", "36f", 0.0224, 0.1793, 0.3869]], "relaxed_in": "r²SCAN", "before_relaxation": {"source": "a guess, made by putting other elements into another crystal's structure, and relaxing or resizing it with learned potentials", "space_group": "R-3c", "cell": {"a": 9.78, "c": 11.394}, "sites": [["Sr", "18e", 0.3693, 0, 0.25], ["Y", "6a", 0, 0, 0.25], ["Ir", "6b", 0, 0, 0], ["O", "36f", 0.0224, 0.1797, 0.3864]]}}, "values": {"formation_energy_eV_per_atom": -2.759, "energy_above_hull_meV_per_atom": 0, "cohesive_energy_eV_per_atom": 5.82, "band_gap_eV": 2.8, "gap_is_direct": false, "least_direct_gap_eV": 2.92, "density_g_per_cm3": 6.76, "volume_Å3_per_atom": 14.3, "magnetic_order": "none", "formation_energy_with_spin_orbit_eV_per_atom": -2.763, "band_gap_with_spin_orbit_eV": 2.65, "least_direct_gap_with_spin_orbit_eV": 2.73, "dimensions_of_bonding": 3, "is_polar": false, "nearest_neighbours_Å": {"Ir–O": 2.1, "Y–O": 2.27, "Sr–O": 2.52}, "neighbours": {"Sr": "8 O at 2.52 to 2.74 Å", "Y": "6 O at 2.27 Å [YO₆ trigonal prism]", "Ir": "6 O at 2.10 Å [IrO₆ octahedron, angles 86 to 94°]", "O": "1 Ir at 2.10 Å, 1 Y at 2.27 Å and 4 Sr at 2.52 to 2.74 Å"}, "shortest_distances_of_other_pairs_Å": {"Y–Ir": 2.85, "Sr–Ir": 3.24, "Sr–Y": 3.61, "Sr–Sr": 3.64}, "lowest_mixture_of_other_formulas": [{"formula": "Sr4IrO6", "space_group": "R-3c", "share_of_atoms": 0.75, "formation_energy_eV_per_atom": -2.502, "structure_is_from": "the Materials Project"}, {"formula": "Y2O3", "space_group": "Ia-3", "share_of_atoms": 0.227, "formation_energy_eV_per_atom": -3.871, "structure_is_from": "the Materials Project"}, {"formula": "Ir", "share_of_atoms": 0.023}], "energy_above_that_mixture_meV_per_atom": -3}, "notes_on_the_results": {"notes": ["Through its 8 O, Sr shares faces with 4 Sr and 2 Ir, edges with 4 Sr and 3 Y, and corners with 4 Sr, 2 Y and 2 Ir. Through its 6 O, Y shares faces with 2 Ir, edges with 9 Sr, and corners with 6 Sr. Through its 6 O, Ir shares faces with 6 Sr and 2 Y, and corners with 6 Sr.", "The relaxed crystal is itself among the listed phases, one built by analogy with a form of Sr₃YRhO₆.", "No moments survive from a start with parallel spins.", "The band gap is indirect, from the zone-boundary point k = (0.5, 0.5, 0) to a point near k = (0.24, 0.1, 0). The least direct gap lies at a point near k = (0.1, 0.1, 0). Here k is in the reciprocal axes of the conventional cell."]}, "run_times": {"relaxation_and_ground_state": ["The learned potential PET-MAD, first guess at the structure, which DFT may not use (22 atoms): 16 s on 4 vCPUs (Intel Xeon).", "r²SCAN single point, 3 runs (22 atoms): from 8 s (3×3×3 k-mesh) to 25 s (128 k-points) on 4 vCPUs (AMD EPYC), summing to 45 s.", "r²SCAN relaxation (22 atoms, 32 k-points, 4 steps): 17 s on 4 vCPUs (AMD EPYC).", "r²SCAN single point with band energies, 2 runs (22 atoms, 32 k-points): 12 s (bands at 32 k-points) and 15 s (bands at 43 k-points) on 16 vCPUs (AMD EPYC).", "r²SCAN single point with band energies (22 atoms, 32 k-points, bands at 19 k-points): 15 s on 4 vCPUs (AMD EPYC).", "r²SCAN+SOC single point with band energies, 2 runs (22 atoms, 3×3×3 k-mesh): 12 s (with a search for the band edges over many further k-points) and 16 s (bands at 11 k-points) on 16 vCPUs (AMD EPYC).", "Together these used 21 vCPU-minutes."]}}